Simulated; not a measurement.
{"formula": "La3NiGa3", "space_group": "C2/m", "property": "Bader charges", "method": {"name": "r²SCAN, with Bader's analysis of the density", "program": "our DFT code", "known_error": "In our tests on over 100 crystals, our DFT code's and VASP's mean charges of an element differed by 0.01 e in the median, and by about 0.3 e at most, in perchlorates, where our DFT code's match a calculation with all the electrons."}, "notes": ["Sites are numbered by element in the order of the structure's list, and are given only where an element's atoms differ by 0.05 e or more.", "A Bader charge is not an oxidation state: in a salt it's usually smaller, and in an alloy it also counts how the atoms share the space.", "Our own script averages the atoms' charges, and gives any maximum of the density on a bond between two like atoms of a non-metal or metalloid to those atoms.", "Electrons between the atoms, as in an electride, count as an atom's unless the density has a maximum there."], "values": {"mean_charges_e": {"La": 1.27, "Ni": -0.87, "Ga": -0.97}, "charges_of_unlike_sites_e": {"La1": 1.3, "La2": 1.24, "La3": 1.26, "Ga1": -0.51, "Ga2": -1.23, "Ga3": -1.19}, "mean_basin_volumes_Å3": {"La": 25.5, "Ni": 19.3, "Ga": 25.6}}, "structure": {"cell": {"a": 11.415, "b": 4.383, "c": 14.589, "beta": 108.75}, "sites": [["La", "4i", 0.0263, 0, 0.3903], ["La", "4i", 0.1078, 0, 0.9174], ["La", "4i", 0.2392, 0, 0.2364], ["Ni", "4i", 0.2621, 0, 0.6086], ["Ga", "4i", 0.3247, 0, 0.46], ["Ga", "4i", 0.4005, 0, 0.9254], ["Ga", "4i", 0.4577, 0, 0.7611]], "relaxed_in": "r²SCAN", "starting_structure": "a calculated one from the Alexandria database"}, "ground_state": {"method": "r²SCAN", "program": "our DFT code", "energy_above_hull_meV_per_atom": 58, "magnetic_order": "none"}, "run_times": {"this_property": ["Our DFT code, r²SCAN single point with Bader charges (14 atoms, 288 k-points): 33 s on 16 vCPUs (AMD EPYC)."]}}